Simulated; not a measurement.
{"material": "amorphous Ga₀.₈Si₀.₂O₁.₆ on 4H-SiC", "family": "amorphous insulators on GaN and silicon carbide", "design": {"channel": "4H-SiC", "host": "Ga", "guest": "Si", "share": 0.2, "nitrogen": 0}, "what": "one periodic stack of amorphous Ga₀.₈Si₀.₂O₁.₆ and 4H-SiC(0001), with two interfaces", "formula": "Ga36C120H24O84Si129", "method": "Quenched from the melt with the learned potential PET-MAD, and partly relaxed in r²SCAN with the channel's inner planes held. The barriers use this stack's line-up, HSE06 edges for the channel, and dielectric-dependent PBE0 edges for the vibrating glass. The channel is two mirrored halves, whose backs are capped with hydrogen and face each other across a gap.", "check_against_measurements": {"summary": "Barriers for holes were compared with 18 photoemission values from three groups, mostly of simple oxides on GaN. A change of insulator within one group's values was 0.63 eV off, against 1.03 eV for predicting no change, but among the metal oxides alone it was hardly better than predicting no change. Barriers for electrons failed the same check (1.6 eV off, no better than no change), and oxynitrides, the interface's own dipole and the other properties are unchecked.", "properties": {"barrier for holes": {"bar": "missed, with an error in a change of 0.63 eV, where 0.5 was allowed and predicting no change gives 1.03", "least_change_taken_as_resolved": "0.65 eV"}}, "failed": {"barrier for electrons": "an error in a change of 1.63 eV, against a bar of 0.50 and 1.60 for predicting no change"}}, "known_limit": "Against 12 measured cases on GaN and SiC, ten of this method's conduction edges were within about 0.8 eV, as often high as low. MgO's was about 3 eV too low, and that of an oxide of Al and Ti 1.5 eV too high. So a change in the barrier for electrons between insulators was no better than predicting none.", "caveats": ["By our own rule, a cell is partly crystallised if its cations' strongest Bragg peak is over half a perfect crystal's. Glassy ones have 0.15 to 0.4 of it, and some lie between.", "The hybrid's gaps of these glasses can miss those of real films by about 2 eV either way. Silica's is 9.9 eV against a measured 8.9 (Afanas'ev and Stesmans, 2000), and MgO's barriers on GaN are 2.3 eV for holes and 0.1 for electrons, against a measured 1.2 and 2.8 (Supardan and colleagues, 2019)."], "quench_ps": 13.8, "partly_crystallised": false, "strongest_bragg_peak_of_the_cations": 0.202, "barriers_ev": {"electrons": -0.387, "holes": 2.9}, "r2scan_gap_at_one_k_point_ev": 2.056, "largest_force_left_ev_angstrom": 0.053, "structure_from_learned_potential": {"lattice_angstrom": [[9.228, 5.328, 0.0], [-9.228, 5.328, 0.0], [0.0, 0.0, 46.749]], "sites_fractional": [["Si", 0.001, 0.5006, 0.5856], ["Si", 0.1658, 0.8344, 0.5862], ["Si", 0.9987, 0.0008, 0.5857], ["Si", 0.1691, 0.3359, 0.5856], ["Si", 0.3355, 0.6679, 0.5851], ["Si", 0.3316, 0.1689, 0.5867], ["Si", 0.5027, 0.5031, 0.5856], ["Si", 0.6679, 0.8349, 0.5867], ["Si", 0.499, 0.0029, 0.5876], ["Si", 0.6718, 0.3361, 0.5873], ["Si", 0.8341, 0.6677, 0.5856], ["Si", 0.8353, 0.1698, 0.5862], ["C", 0.1677, 0.6684, 0.5729], ["C", 0.3321, 0.002, 0.5733], ["C", 0.1659, 0.1677, 0.5726], ["C", 0.3362, 0.5013, 0.5719], ["C", 0.502, 0.8364, 0.5734], ["C", 0.5022, 0.3344, 0.574], ["C", 0.6682, 0.6688, 0.5724], ["C", 0.8328, 0.001, 0.5731], ["C", 0.6668, 0.1686, 0.5733], ["C", 0.8352, 0.5016, 0.5725], ["C", 0.9997, 0.8342, 0.5724], ["C", 0.0027, 0.3359, 0.5723], ["Si", 0.1666, 0.667, 0.5324], ["Si", 0.3331, 0.0005, 0.5328], ["Si", 0.1664, 0.1667, 0.5324], ["Si", 0.3339, 0.5001, 0.532], ["Si", 0.5007, 0.8342, 0.5327], ["Si", 0.5004, 0.3332, 0.5329], ["Si", 0.6668, 0.6671, 0.5323], ["Si", 0.8329, 1.0, 0.5326], ["Si", 0.6664, 0.167, 0.5329], ["Si", 0.8335, 0.4999, 0.5323], ["Si", 0.9999, 0.8334, 0.5323], ["Si", 0.0004, 0.3338, 0.5323], ["C", 0.1667, 0.5, 0.519], ["C", 0.3333, 0.8333, 0.519], ["C", 0.1667, 1.0, 0.519], ["C", 0.3333, 0.3333, 0.519], ["C", 0.5, 0.6667, 0.519], ["C", 0.5, 0.1667, 0.519], ["C", 0.6667, 0.5, 0.519], ["C", 0.8333, 0.8333, 0.519], ["C", 0.6667, 1.0, 0.519], ["C", 0.8333, 0.3333, 0.519], ["C", 0.0, 0.6667, 0.519], ["C", 0.0, 0.1667, 0.519], ["Si", 0.1667, 0.5, 0.4785], ["Si", 0.3333, 0.8333, 0.4785], ["Si", 0.1667, 1.0, 0.4785], ["Si", 0.3333, 0.3333, 0.4785], ["Si", 0.5, 0.6667, 0.4785], ["Si", 0.5, 0.1667, 0.4785], ["Si", 0.6667, 0.5, 0.4785], ["Si", 0.8333, 0.8333, 0.4785], ["Si", 0.6667, 1.0, 0.4785], ["Si", 0.8333, 0.3333, 0.4785], ["Si", 0.0, 0.6667, 0.4785], ["Si", 0.0, 0.1667, 0.4785], ["C", 0.1667, 0.6667, 0.465], ["C", 0.3333, 0.0, 0.465], ["C", 0.1667, 0.1667, 0.465], ["C", 0.3333, 0.5, 0.465], ["C", 0.5, 0.8333, 0.465], ["C", 0.5, 0.3333, 0.465], ["C", 0.6667, 0.6667, 0.465], ["C", 0.8333, 0.0, 0.465], ["C", 0.6667, 0.1667, 0.465], ["C", 0.8333, 0.5, 0.465], ["C", 0.0, 0.8333, 0.465], ["C", 0.0, 0.3333, 0.465], ["Si", 0.1667, 0.6667, 0.4246], ["Si", 0.3333, 0.0, 0.4246], ["Si", 0.1667, 0.1667, 0.4246], ["Si", 0.3333, 0.5, 0.4246], ["Si", 0.5, 0.8333, 0.4246], ["Si", 0.5, 0.3333, 0.4246], ["Si", 0.6667, 0.6667, 0.4246], ["Si", 0.8333, 0.0, 0.4246], ["Si", 0.6667, 0.1667, 0.4246], ["Si", 0.8333, 0.5, 0.4246], ["Si", 0.0, 0.8333, 0.4246], ["Si", 0.0, 0.3333, 0.4246], ["C", 1.0, 0.5, 0.4113], ["C", 0.1667, 0.8333, 0.4113], ["C", 0.0, 0.0, 0.4113], ["C", 0.1667, 0.3333, 0.4113], ["C", 0.3333, 0.6667, 0.4113], ["C", 0.3333, 0.1667, 0.4113], ["C", 0.5, 0.5, 0.4113], ["C", 0.6667, 0.8333, 0.4113], ["C", 0.5, 1.0, 0.4113], ["C", 0.6667, 0.3333, 0.4113], ["C", 0.8333, 0.6667, 0.4113], ["C", 0.8333, 0.1667, 0.4113], ["Si", 1.0, 0.5, 0.3708], ["Si", 0.1667, 0.8333, 0.3708], ["Si", 0.0, 0.0, 0.3708], ["Si", 0.1667, 0.3333, 0.3708], ["Si", 0.3333, 0.6667, 0.3708], ["Si", 0.3333, 0.1667, 0.3708], ["Si", 0.5, 0.5, 0.3708], ["Si", 0.6667, 0.8333, 0.3708], ["Si", 0.5, 1.0, 0.3708], ["Si", 0.6667, 0.3333, 0.3708], ["Si", 0.8333, 0.6667, 0.3708], ["Si", 0.8333, 0.1667, 0.3708], ["C", 0.1667, 0.6667, 0.3573], ["C", 0.3333, 0.0, 0.3573], ["C", 0.1667, 0.1667, 0.3573], ["C", 0.3333, 0.5, 0.3573], ["C", 0.5, 0.8333, 0.3573], ["C", 0.5, 0.3333, 0.3573], ["C", 0.6667, 0.6667, 0.3573], ["C", 0.8333, 0.0, 0.3573], ["C", 0.6667, 0.1667, 0.3573], ["C", 0.8333, 0.5, 0.3573], ["C", 0.0, 0.8333, 0.3573], ["C", 0.0, 0.3333, 0.3573], ["H", 0.1667, 0.6667, 0.3344], ["H", 0.3333, 0.0, 0.3344], ["H", 0.1667, 0.1667, 0.3344], ["H", 0.3333, 0.5, 0.3344], ["H", 0.5, 0.8333, 0.3344], ["H", 0.5, 0.3333, 0.3344], ["H", 0.6667, 0.6667, 0.3344], ["H", 0.8333, 0.0, 0.3344], ["H", 0.6667, 0.1667, 0.3344], ["H", 0.8333, 0.5, 0.3344], ["H", 0.0, 0.8333, 0.3344], ["H", 0.0, 0.3333, 0.3344], ["Si", 0.0006, 0.5021, 0.9997], ["Si", 0.1652, 0.8356, 0.9991], ["Si", 0.998, 0.0026, 0.001], ["Si", 0.1655, 0.3343, 0.0021], ["Si", 0.332, 0.666, 0.0006], ["Si", 0.3322, 0.1661, 0.9997], ["Si", 0.5006, 0.4973, 0.999], ["Si", 0.6637, 0.833, 0.9989], ["Si", 0.4966, 0.9999, 0.9996], ["Si", 0.6622, 0.332, 0.998], ["Si", 0.8301, 0.6726, 0.997], ["Si", 0.8298, 0.1675, 0.0016], ["C", 0.1654, 0.6685, 0.0133], ["C", 0.3312, 0.9998, 0.0137], ["C", 0.1656, 0.168, 0.0138], ["C", 0.3336, 0.4994, 0.0135], ["C", 0.4979, 0.8332, 0.0129], ["C", 0.4991, 0.3316, 0.0132], ["C", 0.6645, 0.6671, 0.013], ["C", 0.8309, 0.0008, 0.0135], ["C", 0.6646, 0.1685, 0.0133], ["C", 0.8313, 0.5021, 0.0106], ["C", 0.9976, 0.8351, 0.0127], ["C", 0.9981, 0.3344, 0.0142], ["Si", 0.1665, 0.6674, 0.0537], ["Si", 0.333, 0.9999, 0.0537], ["Si", 0.1667, 0.1669, 0.0542], ["Si", 0.3339, 0.5, 0.054], ["Si", 0.4995, 0.8331, 0.0535], ["Si", 0.5003, 0.3329, 0.0535], ["Si", 0.6665, 0.6668, 0.0532], ["Si", 0.8328, 0.9996, 0.054], ["Si", 0.666, 0.1673, 0.0537], ["Si", 0.8327, 0.5006, 0.0527], ["Si", 0.9992, 0.8333, 0.0534], ["Si", 0.9996, 0.3336, 0.0543], ["C", 0.1667, 0.5, 0.0672], ["C", 0.3333, 0.8333, 0.0672], ["C", 0.1667, 1.0, 0.0672], ["C", 0.3333, 0.3333, 0.0672], ["C", 0.5, 0.6667, 0.0672], ["C", 0.5, 0.1667, 0.0672], ["C", 0.6667, 0.5, 0.0672], ["C", 0.8333, 0.8333, 0.0672], ["C", 0.6667, 1.0, 0.0672], ["C", 0.8333, 0.3333, 0.0672], ["C", 0.0, 0.6667, 0.0672], ["C", 0.0, 0.1667, 0.0672], ["Si", 0.1667, 0.5, 0.1077], ["Si", 0.3333, 0.8333, 0.1077], ["Si", 0.1667, 1.0, 0.1077], ["Si", 0.3333, 0.3333, 0.1077], ["Si", 0.5, 0.6667, 0.1077], ["Si", 0.5, 0.1667, 0.1077], ["Si", 0.6667, 0.5, 0.1077], ["Si", 0.8333, 0.8333, 0.1077], ["Si", 0.6667, 1.0, 0.1077], ["Si", 0.8333, 0.3333, 0.1077], ["Si", 0.0, 0.6667, 0.1077], ["Si", 0.0, 0.1667, 0.1077], ["C", 0.1667, 0.6667, 0.1212], ["C", 0.3333, 0.0, 0.1212], ["C", 0.1667, 0.1667, 0.1212], ["C", 0.3333, 0.5, 0.1212], ["C", 0.5, 0.8333, 0.1212], ["C", 0.5, 0.3333, 0.1212], ["C", 0.6667, 0.6667, 0.1212], ["C", 0.8333, 0.0, 0.1212], ["C", 0.6667, 0.1667, 0.1212], ["C", 0.8333, 0.5, 0.1212], ["C", 0.0, 0.8333, 0.1212], ["C", 0.0, 0.3333, 0.1212], ["Si", 0.1667, 0.6667, 0.1616], ["Si", 0.3333, 0.0, 0.1616], ["Si", 0.1667, 0.1667, 0.1616], ["Si", 0.3333, 0.5, 0.1616], ["Si", 0.5, 0.8333, 0.1616], ["Si", 0.5, 0.3333, 0.1616], ["Si", 0.6667, 0.6667, 0.1616], ["Si", 0.8333, 0.0, 0.1616], ["Si", 0.6667, 0.1667, 0.1616], ["Si", 0.8333, 0.5, 0.1616], ["Si", 0.0, 0.8333, 0.1616], ["Si", 0.0, 0.3333, 0.1616], ["C", 1.0, 0.5, 0.1749], ["C", 0.1667, 0.8333, 0.1749], ["C", 0.0, 0.0, 0.1749], ["C", 0.1667, 0.3333, 0.1749], ["C", 0.3333, 0.6667, 0.1749], ["C", 0.3333, 0.1667, 0.1749], ["C", 0.5, 0.5, 0.1749], ["C", 0.6667, 0.8333, 0.1749], ["C", 0.5, 1.0, 0.1749], ["C", 0.6667, 0.3333, 0.1749], ["C", 0.8333, 0.6667, 0.1749], ["C", 0.8333, 0.1667, 0.1749], ["Si", 1.0, 0.5, 0.2154], ["Si", 0.1667, 0.8333, 0.2154], ["Si", 0.0, 0.0, 0.2154], ["Si", 0.1667, 0.3333, 0.2154], ["Si", 0.3333, 0.6667, 0.2154], ["Si", 0.3333, 0.1667, 0.2154], ["Si", 0.5, 0.5, 0.2154], ["Si", 0.6667, 0.8333, 0.2154], ["Si", 0.5, 1.0, 0.2154], ["Si", 0.6667, 0.3333, 0.2154], ["Si", 0.8333, 0.6667, 0.2154], ["Si", 0.8333, 0.1667, 0.2154], ["C", 0.1667, 0.6667, 0.2289], ["C", 0.3333, 0.0, 0.2289], ["C", 0.1667, 0.1667, 0.2289], ["C", 0.3333, 0.5, 0.2289], ["C", 0.5, 0.8333, 0.2289], ["C", 0.5, 0.3333, 0.2289], ["C", 0.6667, 0.6667, 0.2289], ["C", 0.8333, 0.0, 0.2289], ["C", 0.6667, 0.1667, 0.2289], ["C", 0.8333, 0.5, 0.2289], ["C", 0.0, 0.8333, 0.2289], ["C", 0.0, 0.3333, 0.2289], ["H", 0.1667, 0.6667, 0.2518], ["H", 0.3333, 0.0, 0.2518], ["H", 0.1667, 0.1667, 0.2518], ["H", 0.3333, 0.5, 0.2518], ["H", 0.5, 0.8333, 0.2518], ["H", 0.5, 0.3333, 0.2518], ["H", 0.6667, 0.6667, 0.2518], ["H", 0.8333, 0.0, 0.2518], ["H", 0.6667, 0.1667, 0.2518], ["H", 0.8333, 0.5, 0.2518], ["H", 0.0, 0.8333, 0.2518], ["H", 0.0, 0.3333, 0.2518], ["O", 0.52, 0.4775, 0.8597], ["Ga", 0.8206, 0.3089, 0.7354], ["Ga", 0.8359, 0.3049, 0.6458], ["O", 0.3352, 0.6572, 0.6199], ["Ga", 0.0218, 0.1757, 0.6908], ["Ga", 0.6524, 0.1512, 0.9455], ["O", 0.8457, 0.5369, 0.6675], ["O", 0.5322, 0.5344, 0.72], ["O", 0.6782, 0.1686, 0.6678], ["Ga", 0.2444, 0.1754, 0.8914], ["Si", 0.0326, 0.9768, 0.8101], ["O", 0.3777, 0.1045, 0.7732], ["O", 0.6682, 0.8422, 0.9645], ["O", 0.4879, 0.0043, 0.6216], ["O", 0.6201, 0.5968, 0.9158], ["O", 0.3613, 0.1675, 0.861], ["O", 0.1457, 0.6341, 0.6678], ["O", 0.5111, 0.5092, 0.6213], ["O", 0.5027, 0.486, 0.9649], ["Ga", 0.9888, 0.1683, 0.948], ["Ga", 0.006, 0.8896, 0.7421], ["O", 0.511, 0.9921, 0.7039], ["Ga", 0.4275, 0.7634, 0.8509], ["Ga", 0.172, 0.5015, 0.6425], ["O", 0.1617, 0.8429, 0.9645], ["O", 0.8482, 0.0111, 0.6741], ["O", 0.844, 0.1795, 0.6202], ["O", 0.127, 0.0215, 0.9118], ["Si", 0.7558, 0.9201, 0.837], ["O", 0.8957, 0.9004, 0.8334], ["Si", 0.1745, 0.3464, 0.7503], ["O", 0.4706, 0.907, 0.7643], ["O", 0.599, 0.6927, 0.7665], ["O", 0.3838, 0.2099, 0.7218], ["Ga", 0.7221, 0.189, 0.8364], ["O", 0.8615, 0.1808, 0.7164], ["Ga", 0.1765, 0.001, 0.9469], ["O", 0.6905, 0.39, 0.9053], ["O", 0.5034, 0.008, 0.9653], ["O", 0.1502, 0.3413, 0.9654], ["Ga", 0.4818, 0.0209, 0.6599], ["O", 0.9967, 0.9947, 0.6209], ["O", 0.4922, 0.3928, 0.7661], ["Si", 0.368, 0.2281, 0.7571], ["Ga", 0.8639, 0.5651, 0.707], ["O", 0.6261, 0.776, 0.8536], ["O", 0.8514, 0.7228, 0.7214], ["Ga", 0.2267, 0.0439, 0.7026], ["O", 0.7767, 0.8643, 0.9048], ["O", 0.1818, 0.1755, 0.6698], ["O", 0.897, 0.279, 0.8188], ["O", 0.5122, 0.3727, 0.6662], ["O", 0.8305, 0.1709, 0.9656], ["O", 0.3222, 0.5031, 0.7595], ["O", 0.1735, 0.9725, 0.8203], ["Ga", 0.3276, 0.3367, 0.6483], ["Ga", 0.5456, 0.099, 0.7787], ["O", 0.6159, 0.8354, 0.7135], ["Ga", 0.7747, 0.0321, 0.8983], ["O", 0.7713, 0.0569, 0.8573], ["O", 0.8253, 0.6867, 0.9625], ["O", 0.3073, 0.5921, 0.8663], ["Ga", 0.0192, 0.6877, 0.6484], ["Ga", 0.495, 0.6764, 0.6448], ["O", 0.0129, 0.3484, 0.6689], ["O", 0.8247, 0.6111, 0.8707], ["O", 0.3154, 0.173, 0.6219], ["Ga", 0.8429, 0.8697, 0.6484], ["Si", 0.4621, 0.8202, 0.7017], ["O", 0.9603, 0.1884, 0.9108], ["O", 0.025, 0.4988, 0.9647], ["Ga", 0.0706, 0.3725, 0.8913], ["O", 0.054, 0.1412, 0.8091], ["Ga", 0.2422, 0.5849, 0.7962], ["O", 0.9524, 0.4392, 0.88], ["Ga", 0.5677, 0.419, 0.9349], ["Ga", 0.6861, 0.715, 0.7058], ["O", 0.2143, 0.2234, 0.7587], ["Ga", 0.7283, 0.7546, 0.939], ["Ga", 0.6782, 0.5079, 0.6443], ["O", 0.3795, 0.8962, 0.8574], ["O", 0.1783, 0.8875, 0.731], ["Si", 0.0335, 0.2789, 0.8056], ["O", 0.3357, 0.5088, 0.6636], ["O", 0.0416, 0.3228, 0.7705], ["O", 0.9744, 0.9006, 0.7789], ["O", 0.3124, 0.7062, 0.7177], ["O", 0.651, 0.3176, 0.962], ["O", 0.3205, 0.1606, 0.9652], ["O", 0.8316, 0.664, 0.6209], ["Ga", 0.6815, 0.6589, 0.8785], ["O", 0.0034, 0.8475, 0.6637], ["O", 0.1833, 0.3492, 0.6206], ["Ga", 0.3372, 0.4502, 0.8562], ["O", 0.4195, 0.2937, 0.91], ["O", 0.058, 0.0396, 0.7157], ["O", 0.6593, 0.0993, 0.9099], ["O", 0.9785, 0.4991, 0.7234], ["O", 0.1805, 0.2947, 0.8734], ["O", 0.6768, 0.689, 0.6663], ["Ga", 0.5322, 0.3185, 0.8762], ["Ga", 0.1632, 0.0083, 0.6436], ["O", 0.1552, 0.8345, 0.6214], ["O", 0.0043, 0.5005, 0.6214], ["Si", 0.1709, 0.505, 0.9519], ["O", 0.4175, 0.7096, 0.8114], ["O", 0.5416, 0.103, 0.8182], ["O", 0.6982, 0.3296, 0.8552], ["O", 0.1881, 0.4205, 0.8169], ["O", 0.3135, 0.639, 0.9658], ["O", 0.4729, 0.8161, 0.6668], ["O", 0.1825, 0.4924, 0.919], ["Ga", 0.2745, 0.8041, 0.7498], ["O", 0.0076, 0.0212, 0.9649], ["Ga", 0.1238, 0.5118, 0.699], ["Ga", 0.3474, 0.0206, 0.8374], ["Ga", 0.5356, 0.3655, 0.7041], ["O", 0.7044, 0.9512, 0.8065], ["O", 0.6939, 0.3552, 0.6227], ["Si", 0.4915, 0.5365, 0.7545], ["Si", 0.8128, 0.458, 0.8792], ["Ga", 0.7165, 0.0534, 0.6933], ["O", 0.7176, 0.2346, 0.7666], ["Ga", 0.5582, 0.8197, 0.7848], ["O", 0.1643, 0.6638, 0.7748], ["O", 0.152, 0.3614, 0.7164], ["O", 0.705, 0.3897, 0.7177], ["O", 0.3069, 0.0117, 0.6701], ["O", 0.6689, 0.824, 0.6222]]}, "structure_after_r2scan": {"lattice_angstrom": [[9.228, 5.328, 0.0], [-9.228, 5.328, 0.0], [0.0, 0.0, 46.749]], "sites_fractional": [["Si", 0.0011, 0.4997, 0.5854], ["Si", 0.1661, 0.8328, 0.586], ["Si", 0.999, 0.9994, 0.5858], ["Si", 0.169, 0.3341, 0.5855], ["Si", 0.3353, 0.6664, 0.5851], ["Si", 0.3316, 0.1674, 0.5866], ["Si", 0.5025, 0.5017, 0.5853], ["Si", 0.6681, 0.8333, 0.5867], ["Si", 0.4992, 0.0013, 0.5877], ["Si", 0.6715, 0.3347, 0.587], ["Si", 0.8342, 0.6666, 0.5854], ["Si", 0.8352, 0.1685, 0.5864], ["C", 0.1678, 0.6672, 0.5729], ["C", 0.3326, 0.0009, 0.5735], ["C", 0.1659, 0.1663, 0.5727], ["C", 0.3358, 0.5001, 0.572], ["C", 0.5019, 0.8351, 0.5735], ["C", 0.5019, 0.3332, 0.574], ["C", 0.6681, 0.6675, 0.5725], ["C", 0.8331, 0.0001, 0.5733], ["C", 0.6668, 0.1671, 0.5734], ["C", 0.8351, 0.5006, 0.5725], ["C", 1.0, 0.8332, 0.5724], ["C", 0.0024, 0.3346, 0.5725], ["Si", 0.1667, 0.6667, 0.5323], ["Si", 0.3331, 0.0003, 0.5328], ["Si", 0.1662, 0.1664, 0.5323], ["Si", 0.3339, 0.4999, 0.532], ["Si", 0.5007, 0.8339, 0.5328], ["Si", 0.5003, 0.3329, 0.5328], ["Si", 0.6668, 0.6669, 0.5322], ["Si", 0.833, 0.9998, 0.5326], ["Si", 0.6664, 0.1667, 0.5329], ["Si", 0.8336, 0.4998, 0.5322], ["Si", 0.9999, 0.8332, 0.5322], ["Si", 0.0004, 0.3336, 0.5323], ["C", 0.1667, 0.5, 0.519], ["C", 0.3333, 0.8333, 0.519], ["C", 0.1667, 1.0, 0.519], ["C", 0.3333, 0.3333, 0.519], ["C", 0.5, 0.6667, 0.519], ["C", 0.5, 0.1667, 0.519], ["C", 0.6667, 0.5, 0.519], ["C", 0.8333, 0.8333, 0.519], ["C", 0.6667, 1.0, 0.519], ["C", 0.8333, 0.3333, 0.519], ["C", 0.0, 0.6667, 0.519], ["C", 0.0, 0.1667, 0.519], ["Si", 0.1667, 0.5, 0.4785], ["Si", 0.3333, 0.8333, 0.4785], ["Si", 0.1667, 1.0, 0.4785], ["Si", 0.3333, 0.3333, 0.4785], ["Si", 0.5, 0.6667, 0.4785], ["Si", 0.5, 0.1667, 0.4785], ["Si", 0.6667, 0.5, 0.4785], ["Si", 0.8333, 0.8333, 0.4785], ["Si", 0.6667, 1.0, 0.4785], ["Si", 0.8333, 0.3333, 0.4785], ["Si", 0.0, 0.6667, 0.4785], ["Si", 0.0, 0.1667, 0.4785], ["C", 0.1667, 0.6667, 0.465], ["C", 0.3333, 0.0, 0.465], ["C", 0.1667, 0.1667, 0.465], ["C", 0.3333, 0.5, 0.465], ["C", 0.5, 0.8333, 0.465], ["C", 0.5, 0.3333, 0.465], ["C", 0.6667, 0.6667, 0.465], ["C", 0.8333, 0.0, 0.465], ["C", 0.6667, 0.1667, 0.465], ["C", 0.8333, 0.5, 0.465], ["C", 0.0, 0.8333, 0.465], ["C", 0.0, 0.3333, 0.465], ["Si", 0.1667, 0.6667, 0.4246], ["Si", 0.3333, 0.0, 0.4246], ["Si", 0.1667, 0.1667, 0.4246], ["Si", 0.3333, 0.5, 0.4246], ["Si", 0.5, 0.8333, 0.4246], ["Si", 0.5, 0.3333, 0.4246], ["Si", 0.6667, 0.6667, 0.4246], ["Si", 0.8333, 0.0, 0.4246], ["Si", 0.6667, 0.1667, 0.4246], ["Si", 0.8333, 0.5, 0.4246], ["Si", 0.0, 0.8333, 0.4246], ["Si", 0.0, 0.3333, 0.4246], ["C", 1.0, 0.5, 0.4113], ["C", 0.1667, 0.8333, 0.4113], ["C", 0.0, 0.0, 0.4113], ["C", 0.1667, 0.3333, 0.4113], ["C", 0.3333, 0.6667, 0.4113], ["C", 0.3333, 0.1667, 0.4113], ["C", 0.5, 0.5, 0.4113], ["C", 0.6667, 0.8333, 0.4113], ["C", 0.5, 1.0, 0.4113], ["C", 0.6667, 0.3333, 0.4113], ["C", 0.8333, 0.6667, 0.4113], ["C", 0.8333, 0.1667, 0.4113], ["Si", 1.0, 0.5, 0.3708], ["Si", 0.1667, 0.8333, 0.3708], ["Si", 0.0, 0.0, 0.3708], ["Si", 0.1667, 0.3333, 0.3708], ["Si", 0.3333, 0.6667, 0.3708], ["Si", 0.3333, 0.1667, 0.3708], ["Si", 0.5, 0.5, 0.3708], ["Si", 0.6667, 0.8333, 0.3708], ["Si", 0.5, 1.0, 0.3708], ["Si", 0.6667, 0.3333, 0.3708], ["Si", 0.8333, 0.6667, 0.3708], ["Si", 0.8333, 0.1667, 0.3708], ["C", 0.1667, 0.6667, 0.3573], ["C", 0.3333, 0.0, 0.3573], ["C", 0.1667, 0.1667, 0.3573], ["C", 0.3333, 0.5, 0.3573], ["C", 0.5, 0.8333, 0.3573], ["C", 0.5, 0.3333, 0.3573], ["C", 0.6667, 0.6667, 0.3573], ["C", 0.8333, 0.0, 0.3573], ["C", 0.6667, 0.1667, 0.3573], ["C", 0.8333, 0.5, 0.3573], ["C", 0.0, 0.8333, 0.3573], ["C", 0.0, 0.3333, 0.3573], ["H", 0.1667, 0.6667, 0.3344], ["H", 0.3333, 0.0, 0.3344], ["H", 0.1667, 0.1667, 0.3344], ["H", 0.3333, 0.5, 0.3344], ["H", 0.5, 0.8333, 0.3344], ["H", 0.5, 0.3333, 0.3344], ["H", 0.6667, 0.6667, 0.3344], ["H", 0.8333, 0.0, 0.3344], ["H", 0.6667, 0.1667, 0.3344], ["H", 0.8333, 0.5, 0.3344], ["H", 0.0, 0.8333, 0.3344], ["H", 0.0, 0.3333, 0.3344], ["Si", 0.0009, 0.5005, 0.9999], ["Si", 0.1654, 0.833, 0.9998], ["Si", 0.9984, 0.0005, 0.0013], ["Si", 0.1657, 0.3327, 0.0026], ["Si", 0.3318, 0.6642, 0.0007], ["Si", 0.3316, 0.164, 1.0], ["Si", 0.5011, 0.4959, 0.9992], ["Si", 0.6641, 0.8312, 0.999], ["Si", 0.4967, 0.9986, 0.9996], ["Si", 0.6626, 0.3302, 0.9986], ["Si", 0.831, 0.6703, 0.9978], ["Si", 0.8303, 0.166, 0.0019], ["C", 0.1656, 0.6666, 0.0136], ["C", 0.3317, 0.9984, 0.0138], ["C", 0.1655, 0.1666, 0.014], ["C", 0.3342, 0.4982, 0.0135], ["C", 0.498, 0.8318, 0.0127], ["C", 0.4989, 0.33, 0.0133], ["C", 0.6647, 0.6656, 0.0131], ["C", 0.8311, 0.9992, 0.0135], ["C", 0.6649, 0.1667, 0.0134], ["C", 0.8318, 0.5002, 0.0108], ["C", 0.9981, 0.8335, 0.0131], ["C", 0.9981, 0.3328, 0.0143], ["Si", 0.1665, 0.6671, 0.0538], ["Si", 0.3332, 0.9996, 0.0537], ["Si", 0.1667, 0.1666, 0.0542], ["Si", 0.3341, 0.4997, 0.0539], ["Si", 0.4994, 0.8327, 0.0534], ["Si", 0.5001, 0.3325, 0.0536], ["Si", 0.6663, 0.6665, 0.0533], ["Si", 0.8327, 0.9993, 0.0539], ["Si", 0.666, 0.167, 0.0538], ["Si", 0.8328, 0.5002, 0.0528], ["Si", 0.9993, 0.8332, 0.0536], ["Si", 0.9995, 0.3333, 0.0544], ["C", 0.1667, 0.5, 0.0672], ["C", 0.3333, 0.8333, 0.0672], ["C", 0.1667, 1.0, 0.0672], ["C", 0.3333, 0.3333, 0.0672], ["C", 0.5, 0.6667, 0.0672], ["C", 0.5, 0.1667, 0.0672], ["C", 0.6667, 0.5, 0.0672], ["C", 0.8333, 0.8333, 0.0672], ["C", 0.6667, 1.0, 0.0672], ["C", 0.8333, 0.3333, 0.0672], ["C", 0.0, 0.6667, 0.0672], ["C", 0.0, 0.1667, 0.0672], ["Si", 0.1667, 0.5, 0.1077], ["Si", 0.3333, 0.8333, 0.1077], ["Si", 0.1667, 1.0, 0.1077], ["Si", 0.3333, 0.3333, 0.1077], ["Si", 0.5, 0.6667, 0.1077], ["Si", 0.5, 0.1667, 0.1077], ["Si", 0.6667, 0.5, 0.1077], ["Si", 0.8333, 0.8333, 0.1077], ["Si", 0.6667, 1.0, 0.1077], ["Si", 0.8333, 0.3333, 0.1077], ["Si", 0.0, 0.6667, 0.1077], ["Si", 0.0, 0.1667, 0.1077], ["C", 0.1667, 0.6667, 0.1212], ["C", 0.3333, 0.0, 0.1212], ["C", 0.1667, 0.1667, 0.1212], ["C", 0.3333, 0.5, 0.1212], ["C", 0.5, 0.8333, 0.1212], ["C", 0.5, 0.3333, 0.1212], ["C", 0.6667, 0.6667, 0.1212], ["C", 0.8333, 0.0, 0.1212], ["C", 0.6667, 0.1667, 0.1212], ["C", 0.8333, 0.5, 0.1212], ["C", 0.0, 0.8333, 0.1212], ["C", 0.0, 0.3333, 0.1212], ["Si", 0.1667, 0.6667, 0.1616], ["Si", 0.3333, 0.0, 0.1616], ["Si", 0.1667, 0.1667, 0.1616], ["Si", 0.3333, 0.5, 0.1616], ["Si", 0.5, 0.8333, 0.1616], ["Si", 0.5, 0.3333, 0.1616], ["Si", 0.6667, 0.6667, 0.1616], ["Si", 0.8333, 0.0, 0.1616], ["Si", 0.6667, 0.1667, 0.1616], ["Si", 0.8333, 0.5, 0.1616], ["Si", 0.0, 0.8333, 0.1616], ["Si", 0.0, 0.3333, 0.1616], ["C", 1.0, 0.5, 0.1749], ["C", 0.1667, 0.8333, 0.1749], ["C", 0.0, 0.0, 0.1749], ["C", 0.1667, 0.3333, 0.1749], ["C", 0.3333, 0.6667, 0.1749], ["C", 0.3333, 0.1667, 0.1749], ["C", 0.5, 0.5, 0.1749], ["C", 0.6667, 0.8333, 0.1749], ["C", 0.5, 1.0, 0.1749], ["C", 0.6667, 0.3333, 0.1749], ["C", 0.8333, 0.6667, 0.1749], ["C", 0.8333, 0.1667, 0.1749], ["Si", 1.0, 0.5, 0.2154], ["Si", 0.1667, 0.8333, 0.2154], ["Si", 0.0, 0.0, 0.2154], ["Si", 0.1667, 0.3333, 0.2154], ["Si", 0.3333, 0.6667, 0.2154], ["Si", 0.3333, 0.1667, 0.2154], ["Si", 0.5, 0.5, 0.2154], ["Si", 0.6667, 0.8333, 0.2154], ["Si", 0.5, 1.0, 0.2154], ["Si", 0.6667, 0.3333, 0.2154], ["Si", 0.8333, 0.6667, 0.2154], ["Si", 0.8333, 0.1667, 0.2154], ["C", 0.1667, 0.6667, 0.2289], ["C", 0.3333, 0.0, 0.2289], ["C", 0.1667, 0.1667, 0.2289], ["C", 0.3333, 0.5, 0.2289], ["C", 0.5, 0.8333, 0.2289], ["C", 0.5, 0.3333, 0.2289], ["C", 0.6667, 0.6667, 0.2289], ["C", 0.8333, 0.0, 0.2289], ["C", 0.6667, 0.1667, 0.2289], ["C", 0.8333, 0.5, 0.2289], ["C", 0.0, 0.8333, 0.2289], ["C", 0.0, 0.3333, 0.2289], ["H", 0.1667, 0.6667, 0.2518], ["H", 0.3333, 0.0, 0.2518], ["H", 0.1667, 0.1667, 0.2518], ["H", 0.3333, 0.5, 0.2518], ["H", 0.5, 0.8333, 0.2518], ["H", 0.5, 0.3333, 0.2518], ["H", 0.6667, 0.6667, 0.2518], ["H", 0.8333, 0.0, 0.2518], ["H", 0.6667, 0.1667, 0.2518], ["H", 0.8333, 0.5, 0.2518], ["H", 0.0, 0.8333, 0.2518], ["H", 0.0, 0.3333, 0.2518], ["O", 0.5421, 0.4705, 0.8622], ["Ga", 0.8225, 0.3009, 0.7347], ["Ga", 0.8352, 0.3052, 0.6452], ["O", 0.3344, 0.6541, 0.62], ["Ga", 0.0214, 0.1667, 0.6903], ["Ga", 0.6553, 0.1463, 0.9456], ["O", 0.8457, 0.5289, 0.667], ["O", 0.535, 0.5254, 0.7197], ["O", 0.6797, 0.1672, 0.6676], ["Ga", 0.2559, 0.1606, 0.8924], ["Si", 0.0388, 0.9732, 0.8098], ["O", 0.3796, 0.0964, 0.7729], ["O", 0.6697, 0.8382, 0.9644], ["O", 0.4894, 0.0009, 0.6218], ["O", 0.6295, 0.5874, 0.9164], ["O", 0.374, 0.1548, 0.8626], ["O", 0.1457, 0.6289, 0.668], ["O", 0.5104, 0.507, 0.6213], ["O", 0.5064, 0.4846, 0.965], ["Ga", 0.9895, 0.1652, 0.9487], ["Ga", 0.0081, 0.8818, 0.7416], ["O", 0.5154, 0.9854, 0.7032], ["Ga", 0.435, 0.7519, 0.8502], ["Ga", 0.1728, 0.4979, 0.642], ["O", 0.1608, 0.8362, 0.9652], ["O", 0.8482, 0.0024, 0.6736], ["O", 0.8434, 0.1779, 0.6205], ["O", 0.1321, 0.0078, 0.9119], ["Si", 0.7591, 0.909, 0.8366], ["O", 0.9028, 0.8959, 0.8333], ["Si", 0.176, 0.337, 0.7493], ["O", 0.4721, 0.8982, 0.7642], ["O", 0.5994, 0.6809, 0.7669], ["O", 0.3863, 0.2006, 0.7212], ["Ga", 0.722, 0.1753, 0.8362], ["O", 0.8623, 0.1719, 0.7158], ["Ga", 0.175, 0.9932, 0.9479], ["O", 0.7058, 0.3814, 0.9062], ["O", 0.5042, 0.0074, 0.9653], ["O", 0.15, 0.3386, 0.9657], ["Ga", 0.4838, 0.0185, 0.6598], ["O", 0.9978, 0.9912, 0.6211], ["O", 0.493, 0.3835, 0.7657], ["Si", 0.3702, 0.2195, 0.7564], ["Ga", 0.8661, 0.5574, 0.7065], ["O", 0.6336, 0.7637, 0.8534], ["O", 0.8531, 0.7144, 0.7214], ["Ga", 0.2256, 0.0377, 0.7018], ["O", 0.7803, 0.8523, 0.9048], ["O", 0.1828, 0.1693, 0.6699], ["O", 0.887, 0.2575, 0.8163], ["O", 0.5118, 0.3668, 0.6658], ["O", 0.8316, 0.1692, 0.9657], ["O", 0.3225, 0.4931, 0.7587], ["O", 0.1793, 0.9704, 0.8211], ["Ga", 0.3268, 0.3309, 0.6479], ["Ga", 0.5473, 0.0903, 0.7782], ["O", 0.6176, 0.8253, 0.7139], ["Ga", 0.7787, 0.0213, 0.8982], ["O", 0.7724, 0.0444, 0.8573], ["O", 0.8276, 0.6823, 0.9632], ["O", 0.3226, 0.5859, 0.8682], ["Ga", 0.0199, 0.6816, 0.6478], ["Ga", 0.4947, 0.6699, 0.644], ["O", 0.0127, 0.3435, 0.6685], ["O", 0.8412, 0.6039, 0.8717], ["O", 0.3155, 0.1701, 0.622], ["Ga", 0.8432, 0.8614, 0.6475], ["Si", 0.4669, 0.813, 0.7012], ["O", 0.964, 0.177, 0.9109], ["O", 0.0253, 0.4962, 0.9649], ["Ga", 0.0766, 0.359, 0.8916], ["O", 0.0583, 0.1365, 0.8085], ["Ga", 0.2367, 0.5785, 0.7962], ["O", 0.962, 0.4255, 0.8785], ["Ga", 0.5746, 0.4122, 0.9364], ["Ga", 0.6881, 0.7066, 0.7054], ["O", 0.2165, 0.2147, 0.7579], ["Ga", 0.728, 0.7452, 0.9401], ["Ga", 0.6777, 0.5044, 0.6439], ["O", 0.384, 0.883, 0.8566], ["O", 0.1809, 0.8823, 0.7303], ["Si", 0.0304, 0.2701, 0.8039], ["O", 0.3348, 0.5026, 0.6635], ["O", 0.0391, 0.3089, 0.7686], ["O", 0.9824, 0.8945, 0.7788], ["O", 0.3161, 0.7018, 0.7172], ["O", 0.6522, 0.3138, 0.9623], ["O", 0.3176, 0.1563, 0.9654], ["O", 0.832, 0.6629, 0.6211], ["Ga", 0.7026, 0.6567, 0.8798], ["O", 0.0049, 0.8414, 0.6637], ["O", 0.1825, 0.345, 0.6207], ["Ga", 0.3662, 0.45, 0.8646], ["O", 0.4305, 0.2844, 0.911], ["O", 0.057, 0.0314, 0.7155], ["O", 0.664, 0.0882, 0.9104], ["O", 0.9802, 0.4906, 0.7229], ["O", 0.199, 0.2903, 0.8763], ["O", 0.6788, 0.6806, 0.6661], ["Ga", 0.5458, 0.305, 0.878], ["Ga", 0.1644, 0.0019, 0.643], ["O", 0.156, 0.8311, 0.6213], ["O", 0.0047, 0.5003, 0.6214], ["Si", 0.1702, 0.5015, 0.9521], ["O", 0.4157, 0.6984, 0.811], ["O", 0.5428, 0.094, 0.8179], ["O", 0.7064, 0.3179, 0.856], ["O", 0.1728, 0.4151, 0.8161], ["O", 0.3125, 0.6356, 0.9659], ["O", 0.4782, 0.8091, 0.6665], ["O", 0.1803, 0.4846, 0.9193], ["Ga", 0.2775, 0.7983, 0.7485], ["O", 0.0083, 0.0175, 0.9651], ["Ga", 0.122, 0.5003, 0.6979], ["Ga", 0.3522, 0.0101, 0.8374], ["Ga", 0.5371, 0.3569, 0.7034], ["O", 0.7029, 0.9368, 0.8065], ["O", 0.6932, 0.3531, 0.6225], ["Si", 0.4919, 0.5266, 0.754], ["Si", 0.8243, 0.4477, 0.8794], ["Ga", 0.719, 0.049, 0.6919], ["O", 0.7174, 0.2259, 0.7655], ["Ga", 0.5568, 0.8079, 0.7844], ["O", 0.167, 0.6622, 0.7741], ["O", 0.1537, 0.3526, 0.7154], ["O", 0.7067, 0.3831, 0.7174], ["O", 0.3087, 0.0069, 0.6698], ["O", 0.6694, 0.8202, 0.6223]]}, "definitions": "The barrier for holes is the channel's valence edge less the insulator's, and that for electrons is the insulator's conduction edge less the channel's. By our own rule, the glass's valence edge passes over one filled level for every 20 anions, which in oxides usually puts it 0.2 to 0.7 eV under the highest, and with nitrogen can put it further. Its conduction edge passes over up to as many empty levels that are spread over fewer than ten atoms.", "run_times": ["r²SCAN and HSE06 on the channel's crystal (8 atoms): 8 s on 16 vCPUs (Intel Xeon).", "melt, quench and vibrations of the glass with PET-MAD, 6 runs (117 atoms): 2,373 to 4,207 s each on 4 vCPUs (AMD EPYC).", "r²SCAN relaxation of the glass in the DFT code, 6 runs (117 atoms): 227 to 546 s each on 16 vCPUs (AMD EPYC, Intel Xeon).", "levels of the glass in the DFT code, once with HSE06 and twice with dielectric-dependent PBE0, 6 runs (117 atoms): 322 to 567 s each on 16 vCPUs (AMD EPYC).", "melt and quench of the insulator on the channel with PET-MAD, 10 runs (297 atoms): 1,371 to 3,341 s each on 16 vCPUs (AMD EPYC).", "r²SCAN relaxation of the stack in the DFT code, 10 runs (393 atoms): 191 to 1,178 s each on 16 vCPUs (AMD EPYC, Intel Xeon)."]}